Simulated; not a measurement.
{"formula": "W2C", "space_group": "Pnnm", "property": "orbital make-up of the electronic states", "method": {"name": "r²SCAN, with Löwdin's projections of the states", "program": "our DFT code", "known_error": "In our tests on 61 crystals, our DFT code and VASP agreed within 0.05 eV on a centre and 1 point on a share nine times in ten, but another choice of orbitals often changes a share by 10 to 60% of itself, and typically moves a centre by 0.1 eV, or by 0.3 for an early metal's d and 0.7 for a metal's p."}, "notes": ["Our DFT code projects the states on free atoms' orbitals, made orthogonal by Löwdin's method, and our own script averages over energy, so counts and shares are approximate.", "A shell's centre is the mean energy of the middle 80% of its filled states, over all its element's atoms, and its marks are the means around their 10% and 90% points. Its count includes its share of the bonds, so a formally empty shell has one too.", "Energies are from the Fermi level, and states are counted down to −17 eV. A shell may have gaps between its marks, so its centre is a mean and needn't be a level. Weight in a distant band can pull a mark far out, and the centre too.", "Densities of states are of both spins, and are converged to about 5%, except beside narrow peaks and in dips. Those at the Fermi level are averaged over about 0.1 eV, so beside a steep edge they take in its tail.", "The rest of the states lies in shells that aren't named, such as most elements' outer s, or in no orbital, as between the atoms. Most metals' empty p shells aren't projected on, so their neighbours' counts and shares take in part of that weight.", "These states are calculated without spin–orbit coupling, which would split W 5d."], "caution": "The crystal's structure or ground state is in some doubt; see the notes after the results.", "structure": {"cell": {"a": 4.682, "b": 5.272, "c": 3.021}, "sites": [["W", "4g", 0.2405, 0.3414, 0], ["C", "2a", 0, 0, 0]], "relaxed_in": "r²SCAN", "starting_structure": "a calculated one from the Open Quantum Materials Database"}, "values": {"filled_shells": {"W 5d": {"electrons_per_atom": 4.9, "centre_eV": -3.96, "lower_mark_eV": -8.6, "upper_mark_eV": -0.9}, "C 2p": {"electrons_per_atom": 3.3, "centre_eV": -6.27, "lower_mark_eV": -8.2, "upper_mark_eV": -3.5}}, "states_at_the_fermi_level_per_eV_per_atom": 0.47, "mean_states_per_eV_per_atom_in_ranges_from_the_fermi_level": {"−1.5 to 0 eV": 0.39, "−0.3 to 0 eV": 0.43, "0 to 0.3 eV": 0.52, "0 to 1.5 eV": 0.57}, "shares_at_the_fermi_level_percent": {"W 5d": 89, "C 2p": 7, "the rest": 4}, "states_at_the_fermi_level_per_eV_per_atom_of_its_element": {"W 5d": 0.63, "C 2p": 0.097}}, "ground_state": {"method": "r²SCAN", "program": "our DFT code", "energy_above_hull_meV_per_atom": 116, "magnetic_order": "none"}, "notes_on_the_results": {"notes": ["Within 1.5 eV of the Fermi level the density of states, per eV and atom and averaged over about 0.1 eV, is highest (0.71) at the upper end of that range. Within 1.5 eV of the Fermi level it is lowest (0.34) at −1.25 eV.", "The remaining notes are on the crystal's structure and ground state.", "Another structure of this formula, one from the Materials Project in space group Pbcn, lies 6 meV per atom below the crystal."]}, "run_times": {"this_property": ["Our DFT code, r²SCAN single point with density of states (6 atoms, 672 k-points, 4,004-point k-mesh for the density of states): 8 s on 16 vCPUs (AMD EPYC)."]}}